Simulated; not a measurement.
{"formula": "Sr(N3)2", "space_group": "Fddd", "property": "the electronic and static permittivities, Born charges and optical vibrations at Γ", "method": {"name": "the dielectric response, starting from the crystal as relaxed in r²SCAN+D4", "program": "our DFT code", "run_in": "r²SCAN+D4", "as_run": ["Our DFT code calculated the response to a field by perturbation theory in r²SCAN, and the vibrations at Γ from displacements in r²SCAN+D4, for the relaxed crystal."], "by_quantity": ["birefringence: r²SCAN, of the electrons alone, at long wavelengths; in size", "electronic permittivity: r²SCAN", "refractive index: r²SCAN, of the electrons alone, at long wavelengths"], "in_general": "Perturbation theory gives the electronic permittivity and, except in most magnets, the Born charges. Where it can't take the ground state's functional, another stands in. Harmonic vibrations give the ions' part. Against measurements, r²SCAN's electronic permittivity was typically 5% off (HSE06's 2%), at worst 31% high or 66% low, and the top frequency 3%. Across 120 crystals, r²SCAN's static permittivity was typically 4% off below 20, and 21% above. Our DFT code gives the electrons' response and force constants. A repeat uses VASP. Our own scripts take slopes where runs give only forces or Berry phases, impose symmetry and sum rules, find the modes, and apply Gonze and Lee's formulas."}, "notes": ["Our DFT code calculated the response to a field by perturbation theory in r²SCAN, and the vibrations at Γ from displacements in r²SCAN+D4, for the relaxed crystal."], "values": {"electronic_permittivity": "2.84 (in r²SCAN)", "static_permittivity": 6.2, "refractive_index": "1.684 (in r²SCAN)", "birefringence": "0.362 (in r²SCAN)", "lowest_optical_vibration_at_Γ_in_cm⁻¹": 57, "highest_vibration_at_Γ_without_the_longitudinal_shift_in_cm⁻¹": 2182, "highest_vibration_at_Γ_with_the_longitudinal_shift_in_cm⁻¹": 2248}, "structure": {"origin_choice": 2, "cell": {"a": 6.12, "b": 11.584, "c": 11.802}, "sites": [["Sr", "8a", 0.125, 0.125, 0.125], ["N", "16g", 0.125, 0.125, 0.4999], ["N", "32h", 0.02, 0.3091, 0.9988]], "relaxed_in": "r²SCAN+D4", "starting_structure": "a measured one from the Crystallography Open Database"}, "notes_on_the_results": {"notes": ["Electronic permittivity ε∞, with the ions held: 3.39 along a, 2.93 along b and 2.19 along c, with a mean of 2.84. Well below the gap and above the vibrations, the mean gives a refractive index of 1.684, and the birefringence is 0.362.", "Born charges in e, as means over directions: Sr +2.75 (principal values +2.26, +2.79 and +3.22), N1 +1.21 (principal values −0.05, +0.02 and +3.68), N2 −1.30 (principal values −2.73, −0.74 and −0.42).", "Static permittivity, with the ions free and the cell held: 7.86 along a, 6.10 along b and 4.60 along c, with a mean of 6.19. Of the 3.35 that the ions add to the mean, 1.37 comes from the vibration at 177 cm⁻¹ (kinetic energy 52% N and 48% Sr), 0.75 from that at 157 cm⁻¹ (67% N and 33% Sr) and 0.70 from that at 142 cm⁻¹ (55% N and 45% Sr). The polar vibrations' mean frequency, weighted by what each adds and taken over inverse squares, is 170 cm⁻¹. That leaves out those under 142 cm⁻¹, which together add only 0.03.", "Optical vibrations at Γ, without the longitudinal shift, run from 57 to 2182 cm⁻¹, and number 39. The lowest one's kinetic energy is 99% N, and the highest one's 100% N. With the field that a long polar wave brings, the highest frequency in any direction is 2248 cm⁻¹."]}, "run_times": {"this_calculation": ["Our DFT code, r²SCAN+D4 finite-difference Γ-point phonons with their ground state (14 atoms, 45 k-points): 31 s on 16 vCPUs (Intel Xeon).", "Our DFT code, r²SCAN DFPT permittivity and Born charges with their ground state (14 atoms, 45 k-points, 45-point k-mesh for the density and further k-points of its own for the field's response): 6 s on 16 vCPUs (AMD EPYC).", "Together these used 9.9 vCPU-minutes."]}}